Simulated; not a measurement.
{"formula": "Pd8BiP2", "space_group": "C2/m", "property": "plasma frequency and Fermi velocity", "method": {"name": "r²SCAN", "program": "The DFT code and BoltzTraP2 26.3.1", "known_error": "In our tests on 28 metals, its plasma frequencies missed the measured ones by 13% in the median and were mostly too high, most of all in the magnets Fe and FeSn, at 1.7 and 2.6 times the measured."}, "notes": ["BoltzTraP2 interpolated the bands from 938 irreducible k-points. The sums over the Fermi surface are at 300 K, without spin–orbit coupling. The plasma frequency is Drude's, unscreened. All electrons are taken to have one mean free path λ, which isn't calculated. Correlations that make electrons heavier are left out."], "structure": {"cell": {"a": 7.406, "b": 10.892, "c": 4.443, "beta": 104.02}, "sites": [["Pd", "4g", 0, 0.254, 0], ["Pd", "4i", 0.3888, 0, 0.198], ["Pd", "8j", 0.1967, 0.1349, 0.5944], ["Bi", "2a", 0, 0, 0], ["P", "4h", 0, 0.3226, 0.5]], "relaxed_in": "r²SCAN", "starting_structure": "a calculated one from the Alexandria database"}, "values": {"plasma_frequency_eV": 3.91, "rms_fermi_velocity_1e5_m_per_s": 4.9, "resistivity_times_mean_free_path_1e-16_ohm_m2": 16.4, "lowest_plasma_frequency_eV": 3.27, "highest_plasma_frequency_eV": 4.25, "resistivity_times_mean_free_path_along_best_axis_1e-16_ohm_m2": 14.4, "resistivity_times_mean_free_path_along_worst_axis_1e-16_ohm_m2": 22.6}, "ground_state": {"method": "r²SCAN", "program": "dft", "energy_above_hull_meV_per_atom": 18, "magnetic_order": "none"}, "notes_on_the_results": {"notes": ["The plasma frequency is 4.25 eV along b, 4.16 at 13° from [10−1] and 3.27 at 16° from [101], with a root mean square of 3.91. On their own k-mesh, these sums have 0.39 states per eV and atom at the Fermi level.", "The resistivity times λ is 14.4 × 10⁻¹⁶ Ω m² along b, 14.5 at 13° from [10−1] and 22.6 at 16° from [101], with a harmonic mean of 16.4."]}, "run_times": {"this_property": ["r²SCAN single point with band energies, 5 runs (11 atoms, 288 k-points): from 14 s (bands at 128 k-points) to 36 s (bands at 361 k-points) on 16 vCPUs, summing to 2.0 min.", "BoltzTraP2, band interpolation and Boltzmann transport, 3 runs (11 atoms, 5 bands): from 3 s (128 irreducible k-points) to 9 s (938 irreducible k-points) on 4 vCPUs (Intel Xeon), summing to 15 s.", "Together these used 33 vCPU-minutes."]}}